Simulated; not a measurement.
{"formula": "Sr2MgAsP", "space_group": "Cmc2_1", "property": "dielectric response", "method": {"name": "r²SCAN perturbation theory for the field, and r²SCAN+rVV10 finite displacements for the vibrations, at 0 K", "program": "dft", "known_error": "In our tests against measurements, in r²SCAN, electronic permittivities of main-group and closed-shell compounds were typically 4% too high (65 crystals), and static ones under 20 were 4% off (85, mostly measured at room temperature)."}, "notes": ["In our tests on crystals that have gaps under 1.5 eV and no Pb or Bi, the electronic permittivity was up to 40% off.", "The indices and the reflectance, at normal incidence, hold well below the gap and above the vibrations, and the polarisability is by Clausius and Mossotti's relation. A single permittivity is a mean over directions, and the single index and the reflectance follow from the mean electronic permittivity. The principal indices are listed lowest first, and the birefringence is their spread.", "Tensors have x along a and y in the plane of a and b, and a Born tensor is that of the atom at its site's listed position, with a row for each direction of the field. An element's sites are numbered in the structure's order.", "The listed frequencies are harmonic, at Γ and transverse, with each degenerate set given once. Stability away from Γ wasn't calculated.", "The static permittivity is for a cell that keeps its shape, so it leaves out any part from a piezoelectric strain.", "The remaining notes are on the crystal's structure and ground state.", "The gap in r²SCAN+rVV10 is typically 20 to 30% too narrow, by our tests."], "structure": {"cell": {"a": 4.363, "b": 16.485, "c": 7.674}, "sites": [["Sr", "4a", 0, 0.0396, 0], ["Sr", "4a", 0, 0.2067, 0.3433], ["Mg", "4a", 0, 0.4039, 0.1506], ["As", "4a", 0, 0.4388, 0.7984], ["P", "4a", 0, 0.1701, 0.7307]], "relaxed_in": "r²SCAN+rVV10", "starting_structure": "a calculated one from the Open Quantum Materials Database"}, "values": {"static_permittivity": 13.5, "electronic_permittivity": 7.16, "ionic_permittivity": 6.39, "refractive_index": 2.68, "principal_refractive_indices": [2.639, 2.684, 2.703], "birefringence": 0.064, "reflectance_below_the_gap": 0.208, "electronic_polarisability_Å3_per_formula_unit": 22.2, "static_permittivity_tensor": [[13.1, 0, 0], [0, 14.0, 0], [0, 0, 13.5]], "electronic_permittivity_tensor": [[7.2, 0, 0], [0, 6.96, 0], [0, 0, 7.31]], "born_charges_e": [{"site": "Sr1", "mean": 2.05, "tensor": [[2.2, 0, 0], [0, 1.53, -0.11], [0, -0.11, 2.43]]}, {"site": "Sr2", "mean": 2.32, "tensor": [[2.24, 0, 0], [0, 2.83, -0.45], [0, -0.43, 1.88]]}, {"site": "Mg", "mean": 1.7, "tensor": [[1.9, 0, 0], [0, 1.5, -0.06], [0, 0.13, 1.7]]}, {"site": "As", "mean": -2.99, "tensor": [[-3.05, 0, 0], [0, -2.72, 0.42], [0, 0.12, -3.18]]}, {"site": "P", "mean": -3.09, "tensor": [[-3.3, 0, 0], [0, -3.13, -0.19], [0, -0.05, -2.83]]}], "infrared_active_frequencies_cm-1": [80, 89, 95, 97, 109, 131, 134, 144, 145, 151, 152, 161, 174, 183, 199, 204, 227, 236, 248, 285, 303, 320], "permittivity_that_each_adds": [0.14, 0.17, 0.01, 0.02, 0.02, 0.97, 0.36, 0.03, 0.3, 0.75, 0.76, 0.01, 0.5, 0.38, 0.02, 0.09, 0.13, 0.69, 0.19, 0.28, 0.04, 0.52], "other_optical_frequencies_cm-1": [87, 114, 133, 164, 321], "highest_polar_longitudinal_frequency_cm-1": 358}, "ground_state": {"method": "r²SCAN+rVV10", "program": "dft", "energy_above_hull_meV_per_atom": 0, "magnetic_order": "none"}, "notes_on_the_results": {"notes": ["Of the 6.39 that the ions add to the mean permittivity, 0.97 comes from the vibration at 131 cm⁻¹ (kinetic energy 63% Sr and 33% As), 0.76 from that at 152 cm⁻¹ (66% As and 28% Sr) and 0.75 from that at 151 cm⁻¹ (51% As and 43% Sr). The lowest vibration that adds 0.1 or more is at 80 cm⁻¹ (58% Sr and 33% As), and adds 0.14. The polar vibrations' mean frequency, weighted by what each adds and taken over inverse squares, is 156 cm⁻¹.", "The lowest optical vibration's kinetic energy is 58% Sr and 33% As, and the highest one's 60% Mg and 40% P."]}, "run_times": {"this_property": ["r²SCAN+rVV10 finite-difference Γ-point phonons with their ground state (10 atoms, 48 k-points): 69 s on 16 vCPUs (AMD EPYC).", "r²SCAN DFPT permittivity and Born charges with their ground state (10 atoms, 48 k-points, 162-point k-mesh for the density and further k-points of its own for the field's response): 62 s on 16 vCPUs (AMD EPYC).", "Together these used 35 vCPU-minutes."]}}